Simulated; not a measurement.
{"material": "amorphous Si₀.₉Hf₀.₁O₂ on 3C-SiC", "family": "amorphous insulators on silicon, germanium and other cubic channels", "design": {"channel": "3C-SiC", "host": "Si", "guest": "Hf", "share": 0.1, "nitrogen": 0}, "what": "one periodic stack of amorphous Si₀.₉Hf₀.₁O₂ and 3C-SiC(001), with two interfaces", "formula": "Hf3C60O80Si97", "method": "A stack is periodic, with two abrupt interfaces on 3C-SiC(001), and has no native oxide, interlayer, hydrogen or fixed charge. Both of the channel's faces end in Si. The insulator has just enough extra anions to take the electrons of the faces' cut bonds. The insulator was melted and quenched between the faces by the learned potential PET-MAD, with every mass set to 25 u, under restraints that keep the channel whole, its back bonds free of anions, the anions apart and the film unpolarised. Then r²SCAN relaxed it for up to about eight steps at one k-point, with the channel's inner planes held, and lined up the two sides by the potentials at their atoms. The insulator's edges are medians over 6 cells of the glass alone, which PET-MAD quenched and r²SCAN relaxed. They are from PBE0 with 1/ε∞ of exact exchange, in one snapshot of PET-MAD's zero-point and 300 K vibrations. The channel's edges are HSE06's at r²SCAN's lattice, with the valence edge raised as spin–orbit coupling raises r²SCAN's. The code is our DFT code, but for the channel's lattice and spin–orbit shift and the glass's ε∞, which are VASP's.", "check_against_measurements": {"summary": "This method failed its check, against internal photoemission from one group on 12 channels and photoemission from seven groups on silicon. Between channels, a change in the insulator's conduction edge over the channel's valence edge was 0.68 eV off (root mean square), where 0.5 was allowed and predicting no change gives 0.70. A change of insulator was 0.69 eV off for electrons, against 0.64, and 0.87 for holes, against 0.92. Without silica, both were about twice as far off as predicting no change. Against internal photoemission, the conduction edges of insulators other than silica lay 0.5 eV too low on silicon, on average, and 0.5 eV too high on germanium. Barriers for holes were 0.7 eV too high on average, and Al₂O₃'s and HfO₂'s on silicon 0.9 to 2.3 eV too high. Nine of the alloy channels weren't compared, SiGe among them. The channel's gap, which the barrier for electrons subtracts, is unchecked, as are the density, the permittivity and the bonds.", "properties": {}}, "caveats": ["The potential feels no long-range field, and it sets where the ions near the interface end up, and so the interface's dipole. Melting eight pairs again in r²SCAN moved their mean barriers by up to 0.7 eV, and the standard errors leave that out.", "A stack has a gap if r²SCAN gives it over 0.3 eV at its one k-point. The others are averaged in, and the mean is unsound if they are the majority.", "By our own rule, a cell is partly crystallised if its cations' strongest Bragg peak is over half a perfect crystal's. Glassy ones have 0.15 to 0.4 of it, and some lie between.", "The hybrid's gaps of these glasses can miss those of real films by about 2 eV either way. Silica's is 9.9 eV against a measured 8.9 (Afanas'ev and Stesmans, 2000)."], "against_photoemission": "This very pair wasn't compared. In the check's SiO₂ on 3C-SiC, the insulator's conduction edge over the channel's valence edge is within 0.1 eV of one group's measured value, and the barrier for holes is 1.09 eV above what follows from that group's gap of the insulator. This design may miss by another amount.", "this_stack": {"electron_barrier_ev": 3.747, "hole_barrier_ev": 3.164, "r2scan_gap_at_one_k_point_ev": 2.686}, "mean_of_all_stacks": {"electron_barrier_ev": 3.286, "hole_barrier_ev": 3.625, "percent_with_a_gap": 100.0}, "partly_crystallised": false, "strongest_bragg_peak_of_the_cations": 0.325, "mean_atom_of_the_channel_faces": {"bonds_to_insulator_anions": 2.0, "bonds_to_insulator_cations": 0.0, "bonds_along_the_face": 0.0, "share_with_under_four_bonds": 0.0}, "largest_force_left_ev_angstrom": 0.11, "quench_ps": 13.8, "structure_from_learned_potential": {"lattice_angstrom": [[8.708, 4.354, 0.0], [-4.354, 8.708, 0.0], [0.0, 0.0, 32.104]], "sites_fractional": [["Si", 0.9984, 0.0012, 0.404], ["Si", 0.2833, 0.0955, 0.402], ["Si", 0.2144, 0.4051, 0.4035], ["Si", 0.4981, 0.5018, 0.4047], ["Si", 0.43, 0.8202, 0.4093], ["Si", 0.7155, 0.9051, 0.4033], ["Si", 0.5638, 0.1916, 0.41], ["Si", 0.9301, 0.3159, 0.4093], ["Si", 0.7846, 0.5965, 0.4027], ["Si", 0.0673, 0.6874, 0.4083], ["C", 0.2495, 0.2514, 0.3703], ["C", 0.3508, 0.9474, 0.3719], ["C", 0.4482, 0.6578, 0.3749], ["C", 0.5472, 0.3464, 0.374], ["C", 0.6486, 0.0571, 0.3743], ["C", 0.75, 0.7511, 0.3703], ["C", 0.8505, 0.4466, 0.3728], ["C", 0.9492, 0.1571, 0.3742], ["C", 0.0481, 0.8455, 0.3737], ["C", 0.1479, 0.554, 0.3729], ["Si", 0.0985, 0.2017, 0.3382], ["Si", 0.2001, 0.8952, 0.3393], ["Si", 0.2987, 0.6054, 0.3398], ["Si", 0.4002, 0.2993, 0.338], ["Si", 0.5003, 0.0011, 0.3385], ["Si", 0.5982, 0.7017, 0.3384], ["Si", 0.6997, 0.3952, 0.3396], ["Si", 0.7987, 0.1059, 0.3399], ["Si", 0.9004, 0.7991, 0.3379], ["Si", 0.9996, 0.4998, 0.3384], ["C", 0.15, 0.05, 0.3051], ["C", 0.45, 0.15, 0.3051], ["C", 0.35, 0.45, 0.3051], ["C", 0.65, 0.55, 0.3051], ["C", 0.55, 0.85, 0.3051], ["C", 0.85, 0.95, 0.3051], ["C", 0.75, 0.25, 0.3051], ["C", 0.05, 0.35, 0.3051], ["C", 0.95, 0.65, 0.3051], ["C", 0.25, 0.75, 0.3051], ["Si", 0.0, 0.0, 0.2712], ["Si", 0.3, 0.1, 0.2712], ["Si", 0.2, 0.4, 0.2712], ["Si", 0.5, 0.5, 0.2712], ["Si", 0.4, 0.8, 0.2712], ["Si", 0.7, 0.9, 0.2712], ["Si", 0.6, 0.2, 0.2712], ["Si", 0.9, 0.3, 0.2712], ["Si", 0.8, 0.6, 0.2712], ["Si", 0.1, 0.7, 0.2712], ["C", 0.25, 0.25, 0.2373], ["C", 0.35, 0.95, 0.2373], ["C", 0.45, 0.65, 0.2373], ["C", 0.55, 0.35, 0.2373], ["C", 0.65, 0.05, 0.2373], ["C", 0.75, 0.75, 0.2373], ["C", 0.85, 0.45, 0.2373], ["C", 0.95, 0.15, 0.2373], ["C", 0.05, 0.85, 0.2373], ["C", 0.15, 0.55, 0.2373], ["Si", 0.1, 0.2, 0.2034], ["Si", 0.2, 0.9, 0.2034], ["Si", 0.3, 0.6, 0.2034], ["Si", 0.4, 0.3, 0.2034], ["Si", 0.5, 1.0, 0.2034], ["Si", 0.6, 0.7, 0.2034], ["Si", 0.7, 0.4, 0.2034], ["Si", 0.8, 0.1, 0.2034], ["Si", 0.9, 0.8, 0.2034], ["Si", 1.0, 0.5, 0.2034], ["C", 0.15, 0.05, 0.1695], ["C", 0.45, 0.15, 0.1695], ["C", 0.35, 0.45, 0.1695], ["C", 0.65, 0.55, 0.1695], ["C", 0.55, 0.85, 0.1695], ["C", 0.85, 0.95, 0.1695], ["C", 0.75, 0.25, 0.1695], ["C", 0.05, 0.35, 0.1695], ["C", 0.95, 0.65, 0.1695], ["C", 0.25, 0.75, 0.1695], ["Si", 0.0, 0.0, 0.1356], ["Si", 0.3, 0.1, 0.1356], ["Si", 0.2, 0.4, 0.1356], ["Si", 0.5, 0.5, 0.1356], ["Si", 0.4, 0.8, 0.1356], ["Si", 0.7, 0.9, 0.1356], ["Si", 0.6, 0.2, 0.1356], ["Si", 0.9, 0.3, 0.1356], ["Si", 0.8, 0.6, 0.1356], ["Si", 0.1, 0.7, 0.1356], ["C", 0.25, 0.25, 0.1017], ["C", 0.35, 0.95, 0.1017], ["C", 0.45, 0.65, 0.1017], ["C", 0.55, 0.35, 0.1017], ["C", 0.65, 0.05, 0.1017], ["C", 0.75, 0.75, 0.1017], ["C", 0.85, 0.45, 0.1017], ["C", 0.95, 0.15, 0.1017], ["C", 0.05, 0.85, 0.1017], ["C", 0.15, 0.55, 0.1017], ["Si", 0.095, 0.2, 0.0654], ["Si", 0.2028, 0.9004, 0.0657], ["Si", 0.3024, 0.5987, 0.0691], ["Si", 0.3984, 0.2969, 0.0676], ["Si", 0.496, 0.9979, 0.0662], ["Si", 0.5996, 0.7, 0.0689], ["Si", 0.6997, 0.4011, 0.0687], ["Si", 0.8025, 0.1024, 0.0668], ["Si", 0.9002, 0.803, 0.0688], ["Si", 0.997, 0.5022, 0.0687], ["C", 0.1458, 0.0497, 0.0271], ["C", 0.4424, 0.147, 0.0299], ["C", 0.3503, 0.4486, 0.0355], ["C", 0.6499, 0.5512, 0.0355], ["C", 0.5501, 0.8459, 0.0338], ["C", 0.8521, 0.95, 0.0329], ["C", 0.7485, 0.2548, 0.0334], ["C", 0.0399, 0.355, 0.0324], ["C", 0.9504, 0.6544, 0.0361], ["C", 0.2576, 0.7451, 0.034], ["Si", 0.9996, 0.9658, 0.9947], ["Si", 0.285, 0.1273, 0.9924], ["Si", 0.1944, 0.4147, 0.0036], ["Si", 0.5049, 0.4866, 0.0024], ["Si", 0.4132, 0.7699, 0.9991], ["Si", 0.6978, 0.9041, 0.0012], ["Si", 0.6004, 0.1979, 0.0003], ["Si", 0.8792, 0.3369, 0.9974], ["Si", 0.7952, 0.6204, 0.0034], ["Si", 0.1055, 0.6901, 0.0035], ["O", 0.1953, 0.4414, 0.5363], ["O", 0.8404, 0.8932, 0.7832], ["O", 0.5826, 0.8552, 0.429], ["Si", 0.3279, 0.3544, 0.5563], ["O", 0.3979, 0.5061, 0.5701], ["Si", 0.8387, 0.8744, 0.6438], ["O", 0.2173, 0.175, 0.7338], ["O", 0.0803, 0.3577, 0.4292], ["O", 0.7896, 0.1225, 0.8857], ["O", 0.1504, 0.5521, 0.9771], ["O", 0.354, 0.8421, 0.4533], ["O", 0.7654, 0.6643, 0.5448], ["Si", 0.8798, 0.193, 0.6498], ["O", 0.3056, 0.3165, 0.8051], ["O", 0.1499, 0.9243, 0.5004], ["O", 0.274, 0.7874, 0.8746], ["Si", 0.1456, 0.0195, 0.8269], ["Si", 0.9059, 0.1434, 0.9203], ["O", 0.6915, 0.5616, 0.8566], ["O", 0.1687, 0.6695, 0.5909], ["O", 0.8063, 0.8013, 0.8591], ["O", 0.0034, 0.2396, 0.6794], ["O", 0.0636, 0.822, 0.9761], ["O", 0.8424, 0.4881, 0.9767], ["O", 0.4176, 0.9778, 0.5914], ["O", 0.4961, 0.8879, 0.6674], ["O", 0.7639, 0.8691, 0.5989], ["O", 0.8506, 0.0328, 0.6584], ["Si", 0.6789, 0.922, 0.7851], ["O", 0.28, 0.0814, 0.9413], ["O", 0.0075, 0.9559, 0.8473], ["O", 0.898, 0.8944, 0.5272], ["O", 0.3582, 0.1196, 0.6586], ["O", 0.4589, 0.6231, 0.9764], ["Si", 0.9084, 0.2427, 0.5519], ["O", 0.6438, 0.5482, 0.4278], ["O", 0.3926, 0.8727, 0.9616], ["O", 0.6102, 0.7655, 0.8037], ["O", 0.9184, 0.6423, 0.429], ["O", 0.2912, 0.7009, 0.5203], ["Hf", 0.5314, 0.0818, 0.5534], ["O", 0.7475, 0.76, 0.977], ["O", 0.8558, 0.9539, 0.4289], ["O", 0.0935, 0.3774, 0.749], ["O", 0.6826, 0.4527, 0.5924], ["O", 0.3645, 0.6553, 0.7815], ["Si", 0.2575, 0.5885, 0.5556], ["O", 0.2864, 0.3139, 0.8903], ["Si", 0.2981, 0.4075, 0.8485], ["O", 0.0985, 0.9354, 0.58], ["Si", 0.1802, 0.2611, 0.7768], ["O", 0.1423, 0.0502, 0.4269], ["O", 0.2365, 0.2823, 0.9763], ["O", 0.2489, 0.0596, 0.8665], ["O", 0.6768, 0.4412, 0.5072], ["O", 0.5526, 0.3446, 0.9766], ["O", 0.9848, 0.795, 0.6399], ["Hf", 0.2154, 0.7093, 0.8215], ["O", 0.6499, 0.0504, 0.9771], ["O", 0.9152, 0.2064, 0.6004], ["O", 0.6171, 0.1878, 0.5967], ["O", 0.2389, 0.3627, 0.6747], ["Si", 0.0402, 0.9763, 0.5348], ["O", 0.0143, 0.7103, 0.8102], ["O", 0.853, 0.3133, 0.4535], ["O", 0.519, 0.0832, 0.8867], ["O", 0.355, 0.453, 0.4291], ["Si", 0.7606, 0.8327, 0.5495], ["O", 0.9401, 0.0143, 0.95], ["Si", 0.6345, 0.3285, 0.6233], ["O", 0.591, 0.4985, 0.7851], ["O", 0.7456, 0.7982, 0.6783], ["Si", 0.3437, 0.2794, 0.645], ["Si", 0.663, 0.7241, 0.8564], ["O", 0.244, 0.8691, 0.6442], ["Si", 0.595, 0.447, 0.8341], ["O", 0.7511, 0.2952, 0.658], ["Hf", 0.3988, 0.9158, 0.901], ["Si", 0.1322, 0.2905, 0.7063], ["Si", 0.2325, 0.7932, 0.4834], ["Si", 0.522, 0.6434, 0.7716], ["O", 0.9023, 0.4106, 0.5469], ["O", 0.1464, 0.6987, 0.4518], ["O", 0.6201, 0.2215, 0.4566], ["Si", 0.213, 0.1745, 0.9025], ["O", 0.1813, 0.518, 0.8441], ["O", 0.5527, 0.7893, 0.8858], ["O", 0.2214, 0.9118, 0.7983], ["O", 0.6447, 0.0404, 0.8172], ["O", 0.0236, 0.1433, 0.5304], ["O", 0.5589, 0.6874, 0.7245], ["Si", 0.379, 0.9656, 0.6406], ["Si", 0.1255, 0.814, 0.6137], ["O", 0.6163, 0.9412, 0.7393], ["O", 0.7661, 0.1973, 0.525], ["Si", 0.7276, 0.2994, 0.4858], ["O", 0.0915, 0.1629, 0.8068], ["O", 0.6425, 0.2921, 0.8415], ["Si", 0.7557, 0.4993, 0.5492], ["O", 0.2792, 0.277, 0.5985], ["O", 0.6314, 0.9165, 0.5308], ["O", 0.4897, 0.3596, 0.6457], ["O", 0.447, 0.4781, 0.8536], ["Si", 0.9226, 0.8352, 0.8244], ["O", 0.416, 0.1381, 0.4287], ["Si", 0.6017, 0.8296, 0.7013], ["O", 0.8646, 0.2576, 0.954], ["O", 0.0504, 0.1953, 0.9016], ["O", 0.4168, 0.2417, 0.5308], ["Si", 0.6457, 0.1349, 0.8597]]}, "structure_after_r2scan": {"lattice_angstrom": [[8.708, 4.354, 0.0], [-4.354, 8.708, 0.0], [0.0, 0.0, 32.104]], "sites_fractional": [["Si", 0.0007, 0.0004, 0.4047], ["Si", 0.2857, 0.0949, 0.4031], ["Si", 0.2157, 0.4053, 0.4036], ["Si", 0.4999, 0.5011, 0.4049], ["Si", 0.4346, 0.8151, 0.408], ["Si", 0.7174, 0.9054, 0.4033], ["Si", 0.5678, 0.1899, 0.4107], ["Si", 0.9329, 0.3129, 0.4092], ["Si", 0.785, 0.5959, 0.4031], ["Si", 0.0682, 0.6863, 0.4093], ["C", 0.2508, 0.2504, 0.3709], ["C", 0.3519, 0.9465, 0.3726], ["C", 0.4516, 0.6558, 0.3741], ["C", 0.5488, 0.3452, 0.3746], ["C", 0.6505, 0.0572, 0.3743], ["C", 0.7509, 0.7506, 0.3705], ["C", 0.8509, 0.4453, 0.3734], ["C", 0.9519, 0.1557, 0.3742], ["C", 0.0496, 0.8446, 0.3744], ["C", 0.1495, 0.5546, 0.3733], ["Si", 0.1, 0.2016, 0.3384], ["Si", 0.2008, 0.8951, 0.3397], ["Si", 0.2997, 0.6052, 0.3398], ["Si", 0.4011, 0.2987, 0.3385], ["Si", 0.5011, 0.0014, 0.3389], ["Si", 0.6, 0.7016, 0.3382], ["Si", 0.7004, 0.3949, 0.34], ["Si", 0.8002, 0.1058, 0.34], ["Si", 0.9014, 0.7987, 0.3383], ["Si", 0.0002, 0.5, 0.3389], ["C", 0.15, 0.05, 0.3051], ["C", 0.45, 0.15, 0.3051], ["C", 0.35, 0.45, 0.3051], ["C", 0.65, 0.55, 0.3051], ["C", 0.55, 0.85, 0.3051], ["C", 0.85, 0.95, 0.3051], ["C", 0.75, 0.25, 0.3051], ["C", 0.05, 0.35, 0.3051], ["C", 0.95, 0.65, 0.3051], ["C", 0.25, 0.75, 0.3051], ["Si", 0.0, 0.0, 0.2712], ["Si", 0.3, 0.1, 0.2712], ["Si", 0.2, 0.4, 0.2712], ["Si", 0.5, 0.5, 0.2712], ["Si", 0.4, 0.8, 0.2712], ["Si", 0.7, 0.9, 0.2712], ["Si", 0.6, 0.2, 0.2712], ["Si", 0.9, 0.3, 0.2712], ["Si", 0.8, 0.6, 0.2712], ["Si", 0.1, 0.7, 0.2712], ["C", 0.25, 0.25, 0.2373], ["C", 0.35, 0.95, 0.2373], ["C", 0.45, 0.65, 0.2373], ["C", 0.55, 0.35, 0.2373], ["C", 0.65, 0.05, 0.2373], ["C", 0.75, 0.75, 0.2373], ["C", 0.85, 0.45, 0.2373], ["C", 0.95, 0.15, 0.2373], ["C", 0.05, 0.85, 0.2373], ["C", 0.15, 0.55, 0.2373], ["Si", 0.1, 0.2, 0.2034], ["Si", 0.2, 0.9, 0.2034], ["Si", 0.3, 0.6, 0.2034], ["Si", 0.4, 0.3, 0.2034], ["Si", 0.5, 1.0, 0.2034], ["Si", 0.6, 0.7, 0.2034], ["Si", 0.7, 0.4, 0.2034], ["Si", 0.8, 0.1, 0.2034], ["Si", 0.9, 0.8, 0.2034], ["Si", 1.0, 0.5, 0.2034], ["C", 0.15, 0.05, 0.1695], ["C", 0.45, 0.15, 0.1695], ["C", 0.35, 0.45, 0.1695], ["C", 0.65, 0.55, 0.1695], ["C", 0.55, 0.85, 0.1695], ["C", 0.85, 0.95, 0.1695], ["C", 0.75, 0.25, 0.1695], ["C", 0.05, 0.35, 0.1695], ["C", 0.95, 0.65, 0.1695], ["C", 0.25, 0.75, 0.1695], ["Si", 0.0, 0.0, 0.1356], ["Si", 0.3, 0.1, 0.1356], ["Si", 0.2, 0.4, 0.1356], ["Si", 0.5, 0.5, 0.1356], ["Si", 0.4, 0.8, 0.1356], ["Si", 0.7, 0.9, 0.1356], ["Si", 0.6, 0.2, 0.1356], ["Si", 0.9, 0.3, 0.1356], ["Si", 0.8, 0.6, 0.1356], ["Si", 0.1, 0.7, 0.1356], ["C", 0.25, 0.25, 0.1017], ["C", 0.35, 0.95, 0.1017], ["C", 0.45, 0.65, 0.1017], ["C", 0.55, 0.35, 0.1017], ["C", 0.65, 0.05, 0.1017], ["C", 0.75, 0.75, 0.1017], ["C", 0.85, 0.45, 0.1017], ["C", 0.95, 0.15, 0.1017], ["C", 0.05, 0.85, 0.1017], ["C", 0.15, 0.55, 0.1017], ["Si", 0.0958, 0.1997, 0.0656], ["Si", 0.203, 0.8996, 0.066], ["Si", 0.3026, 0.5983, 0.0692], ["Si", 0.3986, 0.2968, 0.0678], ["Si", 0.4966, 0.9976, 0.0665], ["Si", 0.5997, 0.6995, 0.069], ["Si", 0.7004, 0.4005, 0.0685], ["Si", 0.8029, 0.1018, 0.0668], ["Si", 0.9005, 0.8022, 0.0689], ["Si", 0.9968, 0.5014, 0.0688], ["C", 0.1479, 0.0488, 0.028], ["C", 0.4433, 0.1468, 0.0308], ["C", 0.35, 0.4479, 0.036], ["C", 0.6494, 0.5505, 0.036], ["C", 0.5503, 0.8456, 0.0345], ["C", 0.8531, 0.9495, 0.0335], ["C", 0.7501, 0.2538, 0.0332], ["C", 0.0402, 0.3543, 0.0331], ["C", 0.9501, 0.6531, 0.0365], ["C", 0.2575, 0.7445, 0.0344], ["Si", 0.0027, 0.9656, 0.9963], ["Si", 0.2882, 0.1262, 0.9941], ["Si", 0.1944, 0.4131, 0.0043], ["Si", 0.5044, 0.4861, 0.0032], ["Si", 0.4136, 0.769, 0.0001], ["Si", 0.6985, 0.903, 0.0021], ["Si", 0.6005, 0.1976, 0.0011], ["Si", 0.8823, 0.3355, 0.9977], ["Si", 0.7947, 0.6185, 0.0041], ["Si", 0.1054, 0.6887, 0.0041], ["O", 0.2317, 0.4105, 0.5442], ["O", 0.8677, 0.8894, 0.788], ["O", 0.5838, 0.8581, 0.4289], ["Si", 0.3743, 0.3336, 0.5611], ["O", 0.4416, 0.4899, 0.5705], ["Si", 0.8883, 0.8506, 0.6476], ["O", 0.2571, 0.1566, 0.7381], ["O", 0.0817, 0.3592, 0.4293], ["O", 0.8109, 0.1143, 0.8861], ["O", 0.15, 0.5505, 0.9781], ["O", 0.3626, 0.8117, 0.4524], ["O", 0.8016, 0.6392, 0.5484], ["Si", 0.9356, 0.1697, 0.6499], ["O", 0.3343, 0.3047, 0.8084], ["O", 0.1907, 0.9039, 0.5058], ["O", 0.3021, 0.7807, 0.8743], ["Si", 0.1689, 0.012, 0.8288], ["Si", 0.9236, 0.1433, 0.9209], ["O", 0.7146, 0.5563, 0.8618], ["O", 0.2176, 0.654, 0.5932], ["O", 0.8325, 0.7944, 0.8635], ["O", 0.0668, 0.2194, 0.6759], ["O", 0.064, 0.8213, 0.9775], ["O", 0.8404, 0.4858, 0.9777], ["O", 0.4595, 0.9609, 0.5946], ["O", 0.5437, 0.8634, 0.6684], ["O", 0.8087, 0.8411, 0.6035], ["O", 0.9106, 0.0101, 0.66], ["Si", 0.7058, 0.914, 0.7879], ["O", 0.296, 0.0811, 0.9432], ["O", 0.0351, 0.9478, 0.8513], ["O", 0.9393, 0.8636, 0.5315], ["O", 0.4113, 0.0976, 0.6642], ["O", 0.4584, 0.6222, 0.9775], ["Si", 0.9376, 0.2184, 0.551], ["O", 0.6446, 0.5472, 0.4286], ["O", 0.397, 0.8694, 0.9618], ["O", 0.6388, 0.7581, 0.8071], ["O", 0.9182, 0.6415, 0.4293], ["O", 0.3091, 0.662, 0.5176], ["Hf", 0.5779, 0.0625, 0.5573], ["O", 0.7475, 0.7586, 0.9782], ["O", 0.8572, 0.9539, 0.4291], ["O", 0.1314, 0.361, 0.7489], ["O", 0.7288, 0.4271, 0.5962], ["O", 0.3969, 0.6502, 0.7832], ["Si", 0.2947, 0.5639, 0.5575], ["O", 0.3059, 0.3103, 0.8927], ["Si", 0.3239, 0.4008, 0.8505], ["O", 0.1348, 0.9203, 0.5847], ["Si", 0.2119, 0.2481, 0.7791], ["O", 0.1448, 0.0473, 0.4283], ["O", 0.2359, 0.2793, 0.9777], ["O", 0.2725, 0.055, 0.8681], ["O", 0.6986, 0.4206, 0.5113], ["O", 0.5518, 0.344, 0.9778], ["O", 0.032, 0.7671, 0.6436], ["Hf", 0.2424, 0.7027, 0.8217], ["O", 0.6503, 0.0496, 0.9785], ["O", 0.9515, 0.1835, 0.5996], ["O", 0.6636, 0.1621, 0.6019], ["O", 0.3006, 0.3446, 0.6806], ["Si", 0.0767, 0.9533, 0.5386], ["O", 0.0389, 0.7024, 0.8141], ["O", 0.8632, 0.2975, 0.4544], ["O", 0.54, 0.0802, 0.8889], ["O", 0.3562, 0.4542, 0.4291], ["Si", 0.8008, 0.8064, 0.5541], ["O", 0.9485, 0.0164, 0.9517], ["Si", 0.6882, 0.3032, 0.6279], ["O", 0.6215, 0.4913, 0.7893], ["O", 0.795, 0.7844, 0.6839], ["Si", 0.4024, 0.2582, 0.651], ["Si", 0.6883, 0.7191, 0.8607], ["O", 0.2874, 0.8527, 0.6477], ["Si", 0.6213, 0.4417, 0.838], ["O", 0.8086, 0.2705, 0.6614], ["Hf", 0.4193, 0.9123, 0.9022], ["Si", 0.1825, 0.2716, 0.7078], ["Si", 0.2476, 0.7668, 0.4842], ["Si", 0.5548, 0.635, 0.7744], ["O", 0.9339, 0.3853, 0.5456], ["O", 0.139, 0.6934, 0.4545], ["O", 0.6279, 0.213, 0.4577], ["Si", 0.232, 0.1703, 0.9037], ["O", 0.2087, 0.5117, 0.8443], ["O", 0.5778, 0.7878, 0.8894], ["O", 0.2432, 0.9055, 0.7996], ["O", 0.6627, 0.033, 0.819], ["O", 0.0511, 0.1173, 0.5304], ["O", 0.6006, 0.6729, 0.7278], ["Si", 0.4248, 0.9457, 0.6437], ["Si", 0.1704, 0.7956, 0.6169], ["O", 0.6493, 0.9281, 0.7414], ["O", 0.7889, 0.1752, 0.5256], ["Si", 0.7412, 0.2811, 0.4871], ["O", 0.1157, 0.1555, 0.8087], ["O", 0.6668, 0.2862, 0.8442], ["Si", 0.7892, 0.4748, 0.5513], ["O", 0.3385, 0.2587, 0.6046], ["O", 0.6728, 0.8924, 0.5361], ["O", 0.5484, 0.3374, 0.6525], ["O", 0.4723, 0.4709, 0.8572], ["Si", 0.9487, 0.8276, 0.8287], ["O", 0.4191, 0.1384, 0.4296], ["Si", 0.6461, 0.813, 0.7041], ["O", 0.8809, 0.2606, 0.9533], ["O", 0.0695, 0.1895, 0.9021], ["O", 0.4618, 0.2213, 0.5351], ["Si", 0.6662, 0.1286, 0.8611]]}, "definitions": "The barrier for holes is the channel's valence edge less the insulator's, and that for electrons is the insulator's conduction edge less the channel's. By our own rule, the glass's valence edge passes over one filled level for every 20 anions, which in oxides usually puts it 0.2 to 0.7 eV under the highest, and with nitrogen can put it further. Its conduction edge passes over up to as many empty levels that are spread over fewer than ten atoms.", "run_times": ["r²SCAN and HSE06 on the channel's crystal in our DFT code (8 atoms): 9 s on 16 vCPUs (AMD EPYC).", "melt, quench and vibrations of the glass with PET-MAD, 6 runs (114 atoms): 2,569 to 2,647 s each on 4 vCPUs (AMD EPYC).", "r²SCAN relaxation of the glass in our DFT code, 6 runs (114 atoms): 123 to 323 s each on 16 vCPUs (AMD EPYC, Intel Xeon).", "levels of the glass in our DFT code, once with HSE06 and twice with dielectric-dependent PBE0, 6 runs (114 atoms): 223 to 369 s each on 16 vCPUs (AMD EPYC, Intel Xeon).", "melt and quench of the insulator on the channel with PET-MAD, 10 runs (240 atoms): 1,076 to 1,495 s each on 16 vCPUs (AMD EPYC).", "r²SCAN relaxation of the stack in our DFT code, 10 runs (240 atoms): 80 to 265 s each on 16 vCPUs (AMD EPYC, Intel Xeon)."]}